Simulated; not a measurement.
{"formula": "MgCdZn2Se4", "space_group": "I-42m", "property": "self-trapping of a carrier as a small polaron", "of": {"carrier": "electron"}, "method": {"name": "r²SCAN+rVV10 supercell at one k-point, searched from several distortions in PBEsol, with the carrier's self-interaction avoided by taking its energy from an orbital of the distorted, neutral cell and its forces from a run with a twentieth of it", "program": "VASP 6.6.1, with our DFT code for the permittivities", "known_error": "In 34 cases in oxides and halides, of which only three were free holes, it agreed with measurement on whether a carrier traps itself."}, "notes": ["A starting distortion around a single atom was calculated for Zn, and for no other element.", "The remaining notes are on the crystal's structure and ground state.", "The gap in r²SCAN+rVV10 is typically 20 to 30% too narrow, by our tests."], "structure": {"cell": {"a": 5.795, "c": 11.774}, "sites": [["Mg", "2a", 0, 0, 0], ["Cd", "2b", 0, 0, 0.5], ["Zn", "4d", 0, 0.5, 0.25], ["Se", "8i", 0.2438, 0.2438, 0.1343]], "relaxed_in": "r²SCAN+rVV10", "starting_structure": "a calculated one from the Alexandria database"}, "values": {"trapping_energy_eV": 0.0}, "ground_state": {"method": "r²SCAN+rVV10", "program": "our DFT code", "energy_above_hull_meV_per_atom": 22, "magnetic_order": "none"}, "notes_on_the_results": {"notes": ["The supercell has 48 atoms, and its images lie 10.9 Å apart. In that cell, at one mean-value k-point, away from Γ, VASP relaxed two starting distortions with PBEsol, in which none bound the electron, and then the likeliest of them with r²SCAN+rVV10. In r²SCAN+rVV10, at that k-point, the undistorted cell's lowest empty orbital is 59% on Se, 28% on Zn and 11% on Cd, counting only what lies within spheres about the atoms, which would miss much of it if it is s-like.", "No self-trapped electron was found. From the likeliest starting structure it spread too far to count as localised in both functionals, even when the forces that it exerts on the atoms were artificially increased. So the trapping energy is given as 0. A large polaron, wider than the cell, isn't ruled out."]}, "run_times": {"this_property": ["Our DFT code, r²SCAN single point, 2 runs (8 atoms): 9 s (75 k-points) and 13 s (200 k-points) on 4 vCPUs (AMD EPYC).", "Our DFT code, r²SCAN single point with band energies, 2 runs (8 atoms, 75 k-points): 9 s (bands at 3 k-points) and 21 s (bands at 49 k-points) on 4 vCPUs (AMD EPYC).", "Our DFT code, r²SCAN DFPT Γ-point phonons, permittivity and Born charges with their ground state (8 atoms, 75 k-points, 6×6×6 k-mesh for the density and further k-points of its own for the field's response): 40 s on 16 vCPUs (AMD EPYC).", "pydefect, finite-size charge corrections: 3 s on 4 vCPUs (AMD EPYC)."]}}